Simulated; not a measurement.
{"formula": "GeTe", "space_group": "Pnma", "property": "relaxed structure and formation energy", "method": {"name": "r²SCAN+rVV10", "program": "dft"}, "notes": ["A learned potential took the relaxation's first steps, and DFT finished it. No distortion of lower symmetry was looked for, except any that an order of spins or orbitals brings, so the crystal may be unstable against one.", "The values with spin–orbit coupling rest on a further run, with no atom moved. All the others leave it out.", "The hull is built from a list of measured and predicted phases of these elements, in the same method. Most of those were relaxed by a learned potential and then loosely by DFT, which in a few left the potential's cell as it was.", "A crystal with this formula and space group has been made, but this one began from another, predicted structure, and needn't have the same arrangement of atoms.", "The formation energy is relative to diamond Ge and trigonal Te."], "caution": "Some of these results are doubtful; see the notes after them.", "structure": {"cell": {"a": 11.984, "b": 4.183, "c": 4.262}, "sites": [["Ge", "4c", 0.1356, 0.25, 0.2059], ["Te", "4c", 0.3737, 0.25, 0.2537]], "relaxed_in": "r²SCAN+rVV10", "before_relaxation": {"source": "a calculated one from the Alexandria database", "space_group": "Pnma", "cell": {"a": 12.154, "b": 4.233, "c": 4.308}, "sites": [["Ge", "4c", 0.1368, 0.25, 0.2114], ["Te", "4c", 0.3733, 0.25, 0.2571]]}}, "values": {"formation_energy_eV_per_atom": -0.027, "energy_above_hull_meV_per_atom": 42, "cohesive_energy_eV_per_atom": 3.31, "band_gap_eV": 0.29, "gap_is_direct": false, "least_direct_gap_eV": 0.32, "density_g_per_cm3": 6.22, "volume_Å3_per_atom": 26.71, "magnetic_order": "none", "formation_energy_with_spin_orbit_eV_per_atom": -0.019, "band_gap_with_spin_orbit_eV": 0.24, "least_direct_gap_with_spin_orbit_eV": 0.26, "dimensions_of_bonding": 3, "is_polar": false, "nearest_neighbours_Å": {"Ge–Te": 2.85}, "neighbours": {"Ge": "6 Te (2 at 2.85, 1 at 2.86 and 3 at 3.14 Å) [GeTe₆ octahedron, uneven bonds, angles 84 to 95°]", "Te": "6 Ge (2 at 2.85, 1 at 2.86 and 3 at 3.14 Å)"}, "lowest_mixture_of_other_formulas": [{"formula": "Ge2Te3", "space_group": "P-31m", "share_of_atoms": 0.833, "formation_energy_eV_per_atom": -0.035, "structure_is_from": "Alexandria"}, {"formula": "Ge", "share_of_atoms": 0.167}], "energy_above_that_mixture_meV_per_atom": 3}, "measured": ["Measured on GeTe (R3m): cohesive energy 589 kJ/mol, or 3.05 eV per atom (heats of formation).", "Measured on GeTe (R3m): cohesive energy 589 kJ/mol (heats of formation).", "Measured on GeTe (R3m): density 6.14 g/cm³.", "Measured on GeTe (R3m): formation enthalpy -7.8 kcal/mol (298 K).", "Measured on GeTe (R3m): formation enthalpy -33.5 kJ/mol, or -0.174 eV/atom.", "Measured on GeTe (R3m): formation enthalpy -49.5 kJ/mol (powder, 298 K).", "Measured on GeTe (amorphous): optical gap 0.52 eV (298 K, photon energy where absorption coefficient is 100 cm-1).", "Measured on GeTe (amorphous): optical gap 0.5 eV (300 K, photon energy where absorption coefficient is 100 cm-1, optical absorption).", "Measured on GeTe (amorphous): optical gap 0.7 eV (298 K, Tauc extrapolation, optical absorption).", "Measured on GeTe (Fm-3m): volume 27.16 Å³/atom (diffraction).", "Measured on GeTe (Fm-3m): volume 27.27 Å³/atom (diffraction)."], "notes_on_the_results": {"notes": ["With a gap as narrow as this crystal's, r²SCAN+rVV10 can put the wrong valley lowest, as it does in Ge.", "Through its 6 Te, Ge shares edges with 12 Ge, and corners with 6 Ge (Ge–Te–Ge 173 to 179°).", "The crystal lies 42 meV per atom above another structure of this formula, one from Alexandria in space group R-3m, whose strongest bonds, judged by their lengths, form layers. That structure has a formation energy of −0.069 eV per atom and 28.5 Å³ per atom, and is listed with 4 atoms in its primitive cell. On its own mesh of k-points, that structure's gap is zero in r²SCAN+rVV10.", "No moments survive from a start with parallel spins.", "The band gap is indirect, from a point near k = (0, 0, 0.47) to a point near k = (0, 0.06, 0.46). At their nearest, the two edges' k-points lie 0.09 Å⁻¹ apart. The least direct gap lies at a point near k = (0, 0, 0.48). Here k is in the reciprocal axes of the conventional cell.", "Spin–orbit coupling changes the gap by at most a third, and on average narrows the direct gaps by under a third of the least one, so the bands are taken not to be inverted by it.", "In r²SCAN+rVV10, a gap as narrow as this crystal's is often half the real one, or less."], "on_the_method": {"known_error": "On compounds with a large volume per atom in our tests, it missed measured formation enthalpies by 0.06 eV per atom and volumes by 1.7% on average. Its competing phases and elements may have used any of our builds. Put on one zero, their energies agreed within 0.13 meV per atom in nine of ten, but about one magnetic run in fifty ended in another state."}}, "run_times": {"relaxation_and_ground_state": ["The learned potential PET-MAD, first guess at the structure, which DFT may not use (8 atoms): 11 s on 4 vCPUs (Intel Xeon).", "r²SCAN+rVV10 single point, 2 runs (8 atoms): 12 s (60 k-points) and 13 s (50 k-points, spin-polarised) on 4 vCPUs (AMD EPYC).", "r²SCAN+rVV10 relaxation, 2 runs (8 atoms): 9 s (100 k-points, 8 steps) and 12 s (196 k-points, 7 steps) on 16 vCPUs (AMD EPYC).", "r²SCAN+rVV10 single point with band energies (8 atoms, 120 k-points, bands at 132 k-points): 10 s on 16 vCPUs (AMD EPYC).", "r²SCAN+rVV10 single point with band energies, 5 runs (8 atoms, 120 k-points): from 15 s (bands at 50 k-points) to 26 s (bands at 62 k-points) on 4 vCPUs (AMD EPYC), summing to 1.7 min.", "r²SCAN+rVV10+SOC single point with band energies, 2 runs (8 atoms, 60 k-points): 7 s (bands at 16 k-points) and 14 s (with a search for the band edges over many further k-points) on 16 vCPUs (AMD EPYC).", "Together these used 23 vCPU-minutes."]}}